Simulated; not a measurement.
{"material": "amorphous Hf₂Si₂O₅N₂", "defect": "Y in place of Hf", "method": "These results are calculated by density functional theory, in the hybrid HSE06 unless a key names another functional. The film is modelled by 6 periodic cells, with no surface, which were chosen from 12 for a low energy, a wide gap and few dangling bonds. First the learned potential PET-MAD-S 1.6 quenched them from the melt at about 70 K/ps, with springs to keep hot anions from pairing. r²SCAN then aged each by keeping whichever of over 100 local disturbances lowered it, and r²SCAN+rVV10 relaxed it to zero stress. Plain r²SCAN then relaxed its atoms once more. Each site is a random Hf atom of a cell. The film only relaxes about the defect, and isn't melted or annealed with it, so an impurity that was there during growth may be bonded otherwise. Our plane-wave PAW DFT code relaxed each charge at fixed volume and spin, first in r²SCAN (500 eV) from distorted starts and from the neighbouring charges' structures, and then in HSE06 (450 eV) from the best of those, at Γ. Spin–orbit coupling and zero-point motion are left out. Charged cells have Kumagai and Oba's correction, and vertical levels that of Gake et al., both in our own code, with the film's dielectric constants from perturbation theory in r²SCAN, at Γ in one to three of its cells.", "known_error": "In our tests, mostly on vacancies, H and main-group guests in oxides and nitrides, a site's thermodynamic level in HSE06 moved by 0.05 eV in VASP at the same structures (root mean square), by 0.2 in a cell four times as large, and by 0.2 with 60% more starts, which moved a mean of six sites by 0.1. Most hardly moved, and a few by 1 eV or more. Those starts moved HSE06's vertical levels by 0.4 eV, and formation energies in both HSE06 and r²SCAN by 0.2, apart from two sites in Si₃N₄. Where we compared them, HSE06's gaps of such cells lay from about 1.5 eV under measured ones (SiO₂ and AlN) to about 1 over (Nb₂O₅), so whether a level near an edge is in a real film's gap isn't settled.", "check_against_measurements": "We found no measured level of an identified defect in an amorphous nitride. In HSE06, eleven vertical levels in amorphous oxides were 0.9 eV from measured absorption, photoemission and detrapping energies (root mean square), which misses our bar of 0.6, though an absorption also has the attraction that these leave out. The error in a change was 1.2 eV, against 2.1 for predicting none. HSE06's thermodynamic levels in two silicate glasses failed against redox potentials in melts: under 80% of pairs were in order, and changes were worse than predicting none. A melt compensates each charge and these cells don't, and the errors follow the defect's charge, by about 1 eV for each unit.", "definitions": "A level is the Fermi level at which two relaxed charges are equal in energy, whatever barrier lies between them. A vertical level keeps the atoms of its first charge, and has no attraction between electron and hole. Each method's edges are its own highest filled and lowest empty levels of the same cell with nothing added. They can be tail states, and they and the film's own traps can lie on the miscoordinated atoms that a fast quench leaves. U is the level at which a charge gains an electron less that at which it loses one. It is given only at sites where every carrier is on or beside the defect, and the spin on the Y changes in both steps with no bond between anions made or broken, so its mean needn't be the difference of the mean levels. A carrier counts as spread if under about half of it lies in a sphere of 15 atoms' volume. So small a cell can't hold a shallow, hydrogen-like state. A state with no unpaired electron is spin-restricted. Each method has its own state of each charge, which is the lowest that it found, except that one with a spread carrier has to be 0.7 eV lower to count, and one with a carrier trapped elsewhere 0.5 eV. Charges that weren't tried can be lower, as the film itself can trap further carriers. A bond is any contact within 0.45 Å of the covalent radii's sum that no third atom bridges at over 80°. Formation energies have the Fermi level at the method's own valence edge, and exchange atoms with hcp Y and hcp Hf. They leave out what the glass itself gained, where undoing the defect shows a gain. If the Y held all the change, its formal valence would be the charge plus 4. An atom's spin or share is that in its Voronoi cell.", "charges_tried": ["0", "−1"], "site": "1 of 6", "place_angstrom": [0.62, 1.36, 3.34], "bonds_of_the_Hf_that_was_there_in_r2scan": "O at 1.96, N at 2.04, O at 2.08, O at 2.09, O at 2.37, O at 2.50, O at 2.72 Å", "the_host_cells_atoms_by_number_of_bonds_in_r2scan": {"Hf": {"5": 2, "6": 12, "7": 4, "8": 2}, "N": {"3": 13, "4": 7}, "O": {"2": 14, "3": 32, "4": 4}, "Si": {"4": 19, "5": 1}}, "structure_before_relaxing_made_from_the_r2scan_host": {"lattice_angstrom": [[10.863, -0.011, -0.057], [-0.015, 11.334, -0.1], [-0.055, -0.101, 10.907]], "positions_angstrom": {"Hf1": [5.56, 5.99, 1.09], "Hf2": [10.49, 3.2, 0.88], "Hf3": [9.52, 10.22, 4.13], "Hf4": [1.74, 9.05, 3.22], "Hf5": [0.44, 8.53, 8.6], "Hf6": [5.23, 2.88, 7.37], "Hf7": [8.93, 10.75, 7.78], "Hf8": [5.59, 2.89, 0.11], "Hf9": [8.07, 7.49, 9.51], "Hf10": [2.62, 6.98, -0.05], "Hf11": [9.38, 11.02, 0.49], "Hf12": [0.85, 6.94, 5.87], "Hf13": [4.26, 0.03, 8.98], "Hf14": [10.67, 5.39, 9.51], "Hf15": [6.47, 11.1, 5.69], "Hf16": [3.27, 2.99, 2.27], "Hf17": [4.59, 8.29, 8.82], "Hf18": [2.56, 3.46, 9.36], "Hf19": [7.2, 9.18, 2.26], "N20": [7.0, 2.75, 9.11], "N21": [5.1, 4.14, 2.03], "N22": [2.23, 5.58, 9.17], "N23": [4.67, 9.85, 10.13], "N24": [9.68, 6.85, 2.06], "N25": [2.04, 5.26, 6.29], "N26": [10.22, 7.36, 10.27], "N27": [6.91, 11.38, 7.78], "N28": [9.02, 3.53, 5.25], "N29": [5.99, 0.71, 10.44], "N30": [1.25, 2.93, 7.61], "N31": [9.37, 4.76, 0.18], "N32": [6.93, 4.03, 6.92], "N33": [4.03, 9.88, 7.51], "N34": [10.29, 5.86, 4.64], "N35": [5.71, 10.43, 1.79], "N36": [9.92, 0.91, 4.51], "N37": [3.99, 7.01, 7.16], "N38": [10.77, 8.49, 4.27], "N39": [1.44, 8.73, 6.78], "O40": [5.97, 8.06, 5.44], "O41": [4.52, 6.98, 10.51], "O42": [7.49, 5.12, 2.25], "O43": [2.63, 1.54, 3.88], "O44": [8.59, 0.45, 9.8], "O45": [7.48, 9.78, 0.13], "O46": [3.98, 4.35, 7.9], "O47": [4.36, 6.35, 4.48], "O48": [6.58, 3.48, 4.19], "O49": [6.21, 7.43, 2.85], "O50": [7.31, 10.29, 3.91], "O51": [8.21, 5.63, 8.79], "O52": [10.8, 1.52, 9.41], "O53": [7.52, 6.92, 0.5], "O54": [7.28, 5.79, 4.95], "O55": [7.12, 2.6, 1.53], "O56": [4.32, 2.18, 9.01], "O57": [5.87, 4.69, 10.51], "O58": [2.36, 0.46, 9.53], "O59": [0.76, 3.68, 10.27], "O60": [2.21, 8.35, 9.6], "O61": [2.5, 11.21, 5.72], "O62": [3.27, 2.7, 5.91], "O63": [0.99, 5.91, 0.66], "O64": [4.84, 1.06, 6.47], "O65": [6.5, 8.06, 8.6], "O66": [8.31, 7.91, 4.08], "O67": [3.19, 10.23, 2.58], "O68": [10.83, 6.69, 7.71], "O69": [9.93, 1.3, 1.49], "O70": [3.46, 3.32, 0.24], "O71": [1.38, 2.49, 1.76], "O72": [0.21, 10.65, 8.16], "O73": [9.12, 9.87, 2.11], "O74": [4.37, 1.33, 1.89], "O75": [9.16, 8.94, 8.51], "O76": [7.44, 1.4, 5.53], "O77": [3.6, 6.52, 1.88], "O78": [3.47, 8.83, 5.09], "O79": [0.75, 3.29, 4.92], "O80": [4.76, 11.59, 4.2], "O81": [8.56, 10.22, 5.97], "O82": [10.22, 3.71, 2.81], "O83": [2.68, 4.52, 3.42], "O84": [9.56, 3.7, 8.35], "O85": [0.22, 10.55, 10.66], "O86": [1.2, 8.28, 1.44], "O87": [1.98, 7.05, 3.89], "O88": [0.59, 10.74, 3.11], "O89": [9.6, 1.49, 7.09], "Si90": [9.81, 7.2, 3.74], "Si91": [3.15, 6.04, 3.4], "Si92": [1.84, 3.57, 6.14], "Si93": [4.4, 7.53, 5.61], "Si94": [0.8, 0.15, 9.53], "Si95": [2.78, 9.71, 6.39], "Si96": [9.0, 1.84, 5.51], "Si97": [4.45, 11.24, 2.57], "Si98": [10.89, 7.21, 0.93], "Si99": [6.84, 7.2, 4.36], "Si100": [6.62, 3.7, 2.58], "Si101": [10.59, 2.44, 8.05], "Si102": [8.58, 5.79, 1.21], "Si103": [3.05, 5.69, 7.61], "Si104": [5.96, 10.59, 0.13], "Si105": [7.14, 1.05, 9.25], "Si106": [7.87, 4.06, 8.36], "Si107": [10.3, 4.21, 4.35], "Si108": [3.53, 1.07, 5.26], "Si109": [7.45, 4.24, 5.35], "Y110": [0.62, 1.36, 3.34]}}, "gap_in_hse06_ev": 4.63, "gap_in_r2scan_ev": 3.72, "levels": [{"charges": "0/−1", "above_valence_edge_in_hse06_ev": 0.59, "below_conduction_edge_in_hse06_ev": 4.04, "above_valence_edge_in_r2scan_ev": 0.04, "notes_on_hse06": ["Here the spin changes on the atoms beside the Y, and hardly on the Y itself."]}], "vertical_levels": [{"from_charge": "0", "to_charge": "−1", "above_valence_edge_in_hse06_ev": 1.85, "below_conduction_edge_in_hse06_ev": 2.79}], "states_in_hse06": [{"charge": "0", "unpaired_electrons": 1, "carriers": "on or beside the defect", "lowest_of_the_charges_tried_at_fermi_levels": "below 0.59 eV", "formation_energy_in_r2scan_ev": 1.58, "bonds_of_the_added_Y": "O at 2.13, O at 2.17, O at 2.20, N at 2.27, O at 2.47, O at 2.54, O at 2.67 Å", "atoms_with_most_spin": [{"atom": "N36", "spin": 0.86, "from_the_added_atom_angstrom": 2.3, "bonds": "Si at 1.69, Hf at 2.18, Y at 2.27 Å"}], "other_minima": [{"uncorrected_energy_over_this_in_hse06_ev": -0.47, "unpaired_electrons": 1, "carriers": "some trapped elsewhere in the film"}], "unpaired_electrons_tried_in_either_method": [1], "starts": {"HSE06": 4, "r²SCAN": 9}, "largest_force_ev_per_angstrom": 0.024, "relaxed_positions_of_atoms_that_moved_over_0.15_angstrom": {"Hf3": [9.49, 10.05, 4.14], "N36": [9.74, 0.87, 4.53], "O43": [2.84, 1.66, 3.88], "O88": [0.5, 10.61, 3.37]}}, {"charge": "−1", "unpaired_electrons": 0, "lowest_of_the_charges_tried_at_fermi_levels": "above 0.59 eV", "formation_energy_in_r2scan_ev": 1.62, "correction_included_in_hse06_ev": 0.24, "bonds_of_the_added_Y": "O at 2.12, N at 2.17, O at 2.22, O at 2.23, O at 2.50, O at 2.57, O at 2.74 Å", "unpaired_electrons_tried_in_either_method": [0], "starts": {"HSE06": 1, "r²SCAN": 8}, "largest_force_ev_per_angstrom": 0.026, "relaxed_positions_of_atoms_that_moved_over_0.15_angstrom": {"N36": [9.83, 0.8, 4.57], "O43": [2.83, 1.64, 3.88], "O88": [0.49, 10.59, 3.14]}}]}